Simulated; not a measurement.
{"formula": "Sr2YbSbO6", "space_group": "P2_1/c", "property": "lattice thermal conductivity", "of": {"temperature_K": 600}, "method": {"name": "the phonons' Boltzmann equation with three-phonon, four-phonon and isotope scattering but none by spins, and wave-like tunnelling between branches, on forces from r²SCAN", "program": "The DFT code, phono3py 4.13 and FourPhonon 1.3, with our own scripts for the force constants", "known_error": "In our test of r²SCAN near 300 K on 7 crystals with such strongly damped phonons, it was typically a factor of 1.4 from the measured value, and mostly too low. None of those was a metal or a magnet, or held hydrogen."}, "notes": ["The crystal is taken as perfectly ordered, and any mixing of its elements on one kind of site, as in a solid solution, would usually lower the conductivity, and greatly if their masses differ widely.", "The conductivity is a mean over directions, for the perfect lattice as it is at 0 K, whether or not that survives to this temperature.", "The force constants were fitted to the forces in 70 randomly displaced supercells, with Born charges found by perturbation theory with PBEsol+U, on the crystal as relaxed in that, with a U of 5.4 eV on Yb.", "The forces are those of the ferromagnetic state that was calculated, at 0 K. Heat that the spins carry is left out, and so is their scattering of phonons. That scattering would lower the lattice's part, above all where the spins are disordered. In our test at 300 K, MnF₂, MnO and MnTe, and NiO and Fe₂O₃ with a U, came out at 0.7 to 1.4 times their measured conductivities, but Cr₂O₃ at 3.4 times.", "The strongest bonds set the cubic forces' share, which says little of a loosely held atom.", "The carriers' medians are weighted by the heat that each mode carries, and that of the free path needn't be the product of the other two. These medians follow whichever modes still carry the heat, so more scattering can raise them.", "Branches are counted from the lowest at each wavevector.", "The phonons' mesh has 405 wavevectors, and a listed mode's share of the heat is that of all its equivalent wavevectors together. The modes nearest Γ also stand for the longer waves that the mesh misses, so their shares, and those of the lowest frequencies, depend on the mesh. The four-phonon rates are sampled at random, so the lifetime and share of a mode that is scattered mostly that way can be far off.", "Tunnelling between branches is in the conductivity, and is left out of the shares of the heat and of the medians.", "The heat capacity and the diffusivity too are the vibrations' alone.", "Wavevectors q are in the reciprocal axes of the conventional cell.", "The values leave out spin–orbit coupling.", "The remaining notes are on the crystal's structure and ground state.", "r²SCAN binds trivalent Yb too weakly, by about 0.6 eV for each Yb atom beyond its usual error, and divalent YbCl₂ by 0.4, in our tests against measurement. It also puts Yb's filled 4f levels too high, which narrows the gap of a compound of divalent Yb or closes it.", "Beside the open 4f shell of trivalent Ce, Eu or Yb, the gap in r²SCAN usually opens at the 4f levels, and was 4 to 8 times too narrow in our tests on five oxides.", "With spin–orbit coupling a gap in r²SCAN is usually too narrow, so it needn't be nearer the real one than the gap without.", "r²SCAN can choose the wrong magnetic order, or give one to a crystal that really has none."], "caution": "Some of these results are doubtful; see the notes after them.", "values": {"conductivity_W_per_m_K": 2.0, "conductivity_by_axis_W_per_m_K": {"a": 2.0, "b": 1.9, "c": 2.0}, "isotopically_pure_conductivity_W_per_m_K": 2.0, "conductivity_in_100_nm_grains_W_per_m_K": 1.7, "conductivity_by_axis_within_one_100_nm_grain_W_per_m_K": {"a": 1.7, "b": 1.6, "c": 1.7}, "frequency_below_which_heat_is_carried_in_100_nm_grains_cm-1": {"50%": 61, "90%": 202}, "percent_of_heat_by_the_lowest_three_branches_in_100_nm_grains": 63, "lattice_thermal_diffusivity_mm2_per_s": 0.69, "isochoric_heat_capacity_MJ_per_m3_K": 2.83, "heat_carriers": {"median_free_path_nm": 14, "median_speed_km_per_s": 2.8, "median_lifetime_ps": 4.7, "percent_of_heat_capacity_that_carries_half_the_heat": 0.44}, "frequency_below_which_heat_is_carried_cm-1": {"50%": 57, "90%": 171}, "percent_of_heat_by_frequency_cm-1": {"0 to 50": 45, "50 to 100": 29, "100 to 150": 12, "150 to 200": 6, "200 to 250": 2, "250 to 300": 1, "300 to 350": 1, "over 350": 5}, "percent_of_heat_by_branch": {"1": 23, "2": 21, "3": 26, "4": 1, "5": 2, "6": 0, "7 to 60": 26}, "modes_that_carry_the_most_heat": [{"branch": 3, "at": "q = (1/9, 0, 0)", "equivalent_wavevectors": 2, "frequency_cm-1": 46, "speed_km_per_s": 5.7, "lifetime_ps": 12, "percent_of_heat": 3.9}, {"branch": 3, "at": "q = (1/9, 0, −1/5)", "equivalent_wavevectors": 2, "frequency_cm-1": 44, "speed_km_per_s": 5.8, "lifetime_ps": 11, "percent_of_heat": 3.5}, {"branch": 3, "at": "q = (0, 1/9, 0)", "equivalent_wavevectors": 2, "frequency_cm-1": 36, "speed_km_per_s": 5.5, "lifetime_ps": 12, "percent_of_heat": 3.2}, {"branch": 3, "at": "q = (0, 1/9, 1/5)", "equivalent_wavevectors": 4, "frequency_cm-1": 61, "speed_km_per_s": 5.6, "lifetime_ps": 5.8, "percent_of_heat": 3.0}, {"branch": 3, "at": "q = (1/9, 1/9, −1/5)", "equivalent_wavevectors": 4, "frequency_cm-1": 58, "speed_km_per_s": 5.6, "lifetime_ps": 5.7, "percent_of_heat": 2.9}, {"branch": 3, "at": "q = (0, 0, 1/5)", "equivalent_wavevectors": 2, "frequency_cm-1": 50, "speed_km_per_s": 5.9, "lifetime_ps": 7.5, "percent_of_heat": 2.7}, {"branch": 3, "at": "q = (1/9, 1/9, 0)", "equivalent_wavevectors": 4, "frequency_cm-1": 61, "speed_km_per_s": 5.7, "lifetime_ps": 4.9, "percent_of_heat": 2.5}, {"branch": 1, "at": "q = (0, 1/9, 0)", "equivalent_wavevectors": 2, "frequency_cm-1": 21, "speed_km_per_s": 3.3, "lifetime_ps": 23, "percent_of_heat": 2.1}], "heat_capacity_weighted_anharmonic_linewidth_percent_of_frequency": 5.7, "cubic_forces_at_classical_thermal_displacements_percent_of_harmonic": 20, "four_phonon_percent_of_heat_carrying_phonons_scattering": 16, "tunnelling_percent_of_conductivity": 27}, "structure": {"cell": {"a": 5.793, "b": 5.814, "c": 10.016, "beta": 125.12}, "sites": [["Sr", "4e", 0.2572, 0.0294, 0.7505], ["Yb", "2a", 0, 0, 0], ["Sb", "2d", 0.5, 0, 0.5], ["O", "4e", 0.1911, 0.0179, 0.2631], ["O", "4e", 0.2668, 0.7055, 0.0365], ["O", "4e", 0.3372, 0.2285, 0.0396]], "relaxed_in": "r²SCAN", "starting_structure": "a calculated one from the Materials Project"}, "ground_state": {"method": "r²SCAN", "program": "dft", "energy_above_hull_meV_per_atom": 0, "magnetic_order": "ferromagnetic", "kind_of_order_is_decided_in_this_method": false}, "notes_on_the_results": {"notes": ["The conductivity would be 15% higher without four-phonon scattering, and unchanged in the relaxation-time approximation.", "Our own correction for the longest sound waves, which phono3py's mesh samples poorly, gives 13% of the conductivity.", "The grains' walls are taken to scatter every phonon. The conductivity in grains includes 0.54 W/(m K) of tunnelling, which was calculated again with the walls' scattering added to the modes' widths. The values by axis within one grain include tunnelling.", "Tunnelling isn't calculated again for the mean values without four-phonon scattering and with one isotope of each element, but is held at 0.54 W/(m K).", "By the fitted force constants, the lowest optical mode at Γ is 89 cm⁻¹, with 45% of its kinetic energy on Sr, 33% on Yb, 11% on O and 11% on Sb; and the lowest mode of the waves that double the cell, at q = (0, 0, 1/2), is 60 cm⁻¹, with 36% of its kinetic energy on Sr, 33% on Yb, 16% on Sb and 15% on O. A mode can be low because its atoms are heavy, so these shares needn't show which atom is held most loosely.", "At 600 K its phonons are strongly damped. Heat then also shifts their frequencies, which is left out, and can change the value by a third or more.", "The fitted force constants give no imaginary phonon.", "Its stability wasn't tested further by a spectrum from frozen waves.", "The remaining notes are on the crystal's structure and ground state.", "Learned potentials relaxed some other structures of this formula and put them higher, and DFT didn't calculate them, so one may still be lower.", "The magnetic order is undecided, since the lowest states are too close to rank with confidence."]}, "run_times": {"this_property": ["Drawing of randomly displaced supercells: 2 s on 4 vCPUs (AMD EPYC).", "r²SCAN single point, 74 runs (spin-polarised): from 34 s (60 atoms, 2×2×2 k-mesh) to 3.1 min (100 atoms, 12 k-points) on 16 vCPUs (AMD EPYC), summing to 1.9 h.", "PBEsol+U single point, 4 runs (20 atoms, spin-polarised): from 21 s (24 k-points, light settings) to 1.9 min (36 k-points) on 4 vCPUs (AMD EPYC), summing to 3.1 min.", "PBEsol+U single point, 2 runs (20 atoms, spin-polarised): 45 s (150 k-points) and 50 s (36 k-points) on 16 vCPUs (AMD EPYC).", "PBEsol+U search for the lowest filling of the orbitals, 2 runs (20 atoms, 8 k-points, spin-polarised, light settings): 14 s to 3.2 min each on 4 vCPUs (AMD EPYC).", "PBEsol+U relaxation (20 atoms, 36 k-points, spin-polarised, 6 steps): 76 s on 16 vCPUs (AMD EPYC).", "PBEsol+U single point with band energies, 2 runs (20 atoms, 150 k-points, spin-polarised): 38 s (bands at 36 k-points) and 47 s (bands at 97 k-points) on 16 vCPUs (AMD EPYC).", "PBEsol+U DFPT permittivity and Born charges with their ground state (20 atoms, 60 k-points, 144-point k-mesh for the field's response in a reduced basis, spin-polarised): 6.1 min on 16 vCPUs (AMD EPYC).", "phono3py and FourPhonon, phonon Boltzmann transport with three-phonon scattering and randomly sampled four-phonon processes, after a fit of force constants to given forces (20 atoms, 405 three-phonon q-points): 6.3 min on 16 vCPUs (AMD EPYC).", "Together these used 35 vCPU-hours."]}}